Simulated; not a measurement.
{"subject": "Segregation of Ti in place of Ru to the Σ7 (321)[-111] symmetric tilt boundary of RuAl (CsCl type)", "series": ["Guests in place of Ru at the Σ7 (321)[-111] symmetric tilt boundary of RuAl (CsCl type), in which the guest changes", "Ti in place of Ru at the grain boundaries of RuAl (CsCl type), in which the boundary changes"], "method": "Plane-wave PAW r²SCAN, at a cutoff of 450 eV, with no spin–orbit coupling, zero-point energy or entropy. The periodic cell has 180 sites and one guest for every 1.00 nm² of the boundary, 9.4 Å from its images. Its size is fixed, and its second boundary, whose atoms are held, is 12.2 Å away. The learned potential PET-MAD proposed forms at the boundary from 52 starts. r²SCAN relaxed 8 of those forms, mostly the likeliest to be lowest. The perfect crystal, in a cell of 128 sites, was searched likewise. Throughout, the perfect crystal included, the guest replaces one Ru atom. It may prefer another sort of site, which isn't compared here. A guest beside a vacancy wasn't tried, and a large one may lie lower there. Relaxations ran to 0.015 eV/Å, looser than the program's default, on 4 k-points with a Gaussian smearing of 0.25 eV. Each energy is a single point on 23 k-points, at a smearing of 0.15 eV, with a search for lower electronic states, extrapolated to no smearing. In those the program solves a few k-points and interpolates to the rest, which isn't its default, and the search's trials take a coarser mesh. The other cells' meshes are about as dense. The other methods are such single points on r²SCAN's lowest structures, scaled to their own volume of RuAl: PBEsol (360 eV, lengths × 0.9975) and RPBE (360 eV, lengths × 1.0131). Neighbours are an element's atoms up to 1.25 times as far as its nearest. A segregation energy is a form's energy less that of the guest's lowest form in the perfect crystal, so a negative one means that the boundary binds it. Whether the guest would dissolve or precipitate isn't tested.", "known_errors": "In our tests on 6 cases in conducting compounds, twice the area moved the lowest segregation energy by 0.03 eV on average (3% of the mean size, and at most 0.05 eV), and the change in the work of separation by 0.02 eV on average (2% of the mean size, and at most 0.03 eV). Harder searches on other potentials found a form over 0.05 eV lower, in the bulk or at the boundary, in 1 of 20 random cases, and on the faces in 1 of 20. The wider cells were of NiAl, RuAl and TiN, the searches were in those, ZrN and TaN, and neither had a silicide or an antisite.", "lab_check": "Too few measurements could be compared to pass or fail our segregation energies in conducting compounds. Against the only one, a loosely measured free energy in NiAl, r²SCAN bound the guest too strongly, by 438% of the measured size.", "clean_boundary": {"method": "r²SCAN", "crystal": "CsCl type", "sigma": 7, "disorientation_deg": 38.21, "energy_J_m2": 1.542, "excess_volume_A": 0.24, "work_of_separation_J_m2": 3.82, "roomiest_hole_radius_A": 1.94, "roomiest_hole_radius_in_the_bulk_A": 1.67, "repeat_in_coincidence_cells": 1, "found_by": "A search of 764 trials on interatomic potentials, ranked by the learned PET-MAD, varied the grains' slide, the boundary's number of atoms and its repeat, at the crystal's composition. r²SCAN relaxed the lowest candidates, and this is the lowest of those that ended soundly, or the simplest that ties with it."}, "in_the_perfect_crystal": [{"form": "in place of Ru", "r²SCAN": {"site_without_the_guest": {"neighbours": "8 Al at a mean 2.58 Å and 6 Ru at a mean 2.98 Å", "Voronoi_volume_A3": 13.3}, "guest_to_neighbours_A": {"Al": [2.74, 2.74, 2.74, 2.74, 2.74, 2.74, 2.74, 2.74], "Ru": [2.85, 2.85, 2.85, 2.85, 2.86, 2.86]}, "guest_Voronoi_volume_A3": 14.4, "largest_move_of_the_host_A": 0.15, "guest_Bader_charge_e": 1.24}}], "at_the_boundary": [{"form": "in place of Ru, 1.4 Å from the plane", "such_places_per_nm2": 3.0, "r²SCAN": {"site_without_the_guest": {"neighbours": "7 Al at a mean 2.57 Å and 6 Ru at a mean 2.92 Å", "Voronoi_volume_A3": 13.4}, "guest_off_that_site_A": 0.32, "guest_to_neighbours_A": {"Ru": [2.41, 2.63, 2.67, 2.82, 2.98], "Al": [2.67, 2.67, 2.67, 2.79, 2.85, 2.94, 2.96]}, "guest_Voronoi_volume_A3": 14.6, "largest_move_of_the_host_A": 0.56, "guest_Bader_charge_e": 1.27, "segregation_energy_eV": -0.61}}, {"form": "in place of Ru, 1.2 Å from the plane", "such_places_per_nm2": 3.0, "r²SCAN": {"site_without_the_guest": {"neighbours": "7 Al at a mean 2.59 Å and 6 Ru at a mean 2.94 Å", "Voronoi_volume_A3": 13.8}, "guest_off_that_site_A": 0.31, "guest_to_neighbours_A": {"Ru": [2.41, 2.67, 2.68, 2.9, 2.96], "Al": [2.65, 2.68, 2.71, 2.78, 2.87, 2.9, 2.94]}, "guest_Voronoi_volume_A3": 14.8, "largest_move_of_the_host_A": 0.3, "guest_Bader_charge_e": 1.27, "segregation_energy_eV": -0.56}}, {"form": "in place of Ru, 2.1 Å from the plane", "such_places_per_nm2": 3.0, "r²SCAN": {"site_without_the_guest": {"neighbours": "7 Al at a mean 2.58 Å and 5 Ru at a mean 2.89 Å", "Voronoi_volume_A3": 13.6}, "guest_to_neighbours_A": {"Ru": [2.45, 2.52, 2.72, 2.99], "Al": [2.61, 2.63, 2.67, 2.74, 2.78, 2.8, 2.81, 3.15]}, "guest_Voronoi_volume_A3": 14.3, "largest_move_of_the_host_A": 0.18, "guest_Bader_charge_e": 1.21, "segregation_energy_eV": -0.42}}, {"form": "in place of Ru, 2.2 Å from the plane", "such_places_per_nm2": 3.0, "r²SCAN": {"site_without_the_guest": {"neighbours": "8 Al at a mean 2.60 Å and 6 Ru at a mean 3.00 Å", "Voronoi_volume_A3": 13.4}, "guest_to_neighbours_A": {"Ru": [2.48, 2.51, 2.72, 3.05], "Al": [2.61, 2.63, 2.69, 2.73, 2.81, 2.83, 2.83, 3.03]}, "guest_Voronoi_volume_A3": 14.4, "largest_move_of_the_host_A": 0.43, "guest_Bader_charge_e": 1.22, "segregation_energy_eV": -0.39}}, {"form": "in place of Ru, 2.9 Å from the plane", "such_places_per_nm2": 3.0, "r²SCAN": {"site_without_the_guest": {"neighbours": "8 Al at a mean 2.60 Å and 6 Ru at a mean 3.03 Å", "Voronoi_volume_A3": 13.5}, "guest_to_neighbours_A": {"Ru": [2.47, 2.49, 3.0], "Al": [2.62, 2.65, 2.71, 2.79, 2.8, 2.82, 2.94, 2.98]}, "guest_Voronoi_volume_A3": 14.8, "largest_move_of_the_host_A": 0.5, "guest_Bader_charge_e": 1.22, "segregation_energy_eV": -0.36}}, {"form": "in place of Ru, 2.7 Å from the plane", "such_places_per_nm2": 3.0, "r²SCAN": {"site_without_the_guest": {"neighbours": "7 Al at a mean 2.59 Å and 6 Ru at a mean 3.05 Å", "Voronoi_volume_A3": 14.2}, "guest_off_that_site_A": 0.32, "guest_to_neighbours_A": {"Ru": [2.49, 2.5, 3.07], "Al": [2.62, 2.64, 2.72, 2.8, 2.84, 2.85, 2.99, 3.01]}, "guest_Voronoi_volume_A3": 15.2, "largest_move_of_the_host_A": 0.23, "guest_Bader_charge_e": 1.22, "segregation_energy_eV": -0.32}}, {"form": "in place of Ru, 0.2 Å from the plane (the roomiest site)", "such_places_per_nm2": 3.0, "r²SCAN": {"site_without_the_guest": {"neighbours": "8 Al at a mean 2.74 Å and 7 Ru at a mean 3.22 Å", "Voronoi_volume_A3": 15.6}, "guest_to_neighbours_A": {"Ru": [2.47], "Al": [2.65, 2.71, 2.8, 2.88, 2.97, 3.0, 3.04, 3.09, 3.11]}, "guest_Voronoi_volume_A3": 16.8, "largest_move_of_the_host_A": 0.3, "guest_Bader_charge_e": 1.22, "segregation_energy_eV": -0.26}}, {"form": "in place of Ru, on the plane (the tightest site)", "such_places_per_nm2": 3.0, "r²SCAN": {"site_without_the_guest": {"neighbours": "7 Al at a mean 2.55 Å and 5 Ru at a mean 2.84 Å", "Voronoi_volume_A3": 13.1}, "guest_to_neighbours_A": {"Ru": [2.5, 2.55, 2.72, 2.88, 3.02], "Al": [2.6, 2.6, 2.63, 2.72, 2.72, 2.75, 2.8]}, "guest_Voronoi_volume_A3": 13.9, "largest_move_of_the_host_A": 0.23, "guest_Bader_charge_e": 1.17, "segregation_energy_eV": -0.2}}], "lowest_form": {"segregation_energy_eV": {"r²SCAN": -0.61, "PBEsol": -0.67, "RPBE": -0.6}, "agreement": "The methods agree on the sign. In r²SCAN, PBEsol and RPBE the boundary binds the guest. They span 0.07 eV, or 10% of the largest."}, "cohesion": {"method": "The cell is parted at the weakest cut that was found for the clean boundary (others may be as weak) by 13 Å of vacuum, with a dipole correction, and relaxed. The change in the work of separation is the guest's energy on the faces less that in its lowest form at the boundary (Rice and Wang's measure), so a positive one strengthens it and a negative one embrittles it. This is ideal brittle parting, with no plasticity, and it matters only as far as the guest gathers there. r²SCAN relaxed 6 of the potential's forms on the faces.", "lab_check": "Too few measurements could be compared to pass or fail our changes to cohesion in conducting compounds. r²SCAN had the right sign for 0 of 2 guests that mechanical tests find to strengthen NiAl's boundaries, or for 2 of 2 with the guest left where the cut finds it. No other compound was checked.", "doubts": ["Some of these results are doubtful; see the notes after them."], "with_the_guest_in_its_lowest_form_on_or_just_under_either_face": {"form": "0.6 Å beyond the outermost plane of a face that ends in Al and Ru, with one Ru site left empty 2.8 Å away", "r²SCAN": {"site_without_the_guest": {"neighbours": "5 Al at a mean 2.59 Å and 3 Ru at a mean 2.79 Å"}, "guest_off_that_site_A": 2.75, "guest_to_neighbours_A": {"Ru": [2.23, 2.28], "Al": [2.83, 2.85, 3.29]}, "largest_move_of_the_host_A": 0.25, "guest_Bader_charge_e": 0.98, "change_in_work_function_eV": -0.6, "segregation_energy_eV": -0.92}, "change_in_work_of_separation_eV_per_guest": {"r²SCAN": -0.31, "PBEsol": -0.52, "RPBE": -0.35}, "at_this_coverage": {"r²SCAN": {"J_m2": -0.05, "percent_of_the_clean_work": -1.3}}, "agreement": "The methods agree on the sign. In r²SCAN, PBEsol and RPBE it lowers the work of separation of the boundary. They span 0.21 eV, or 40% of the largest."}, "with_the_guest_left_where_that_cut_finds_it": {"form": "in place of Ru, 1.3 Å beneath the outermost plane of a face that ends in Al and Ru, though open to the vacuum", "r²SCAN": {"site_without_the_guest": {"neighbours": "7 Al at a mean 2.61 Å and 5 Ru at a mean 2.98 Å", "Voronoi_volume_A3": 16.5}, "guest_to_neighbours_A": {"Ru": [2.37, 2.68, 2.91], "Al": [2.62, 2.72, 2.78, 2.8, 2.81, 2.89, 2.92]}, "largest_move_of_the_host_A": 0.26, "guest_Bader_charge_e": 1.24, "change_in_work_function_eV": -0.01, "segregation_energy_eV": -0.47}, "change_in_work_of_separation_eV_per_guest": {"r²SCAN": 0.13, "PBEsol": 0.03, "RPBE": 0.02}, "at_this_coverage": {"r²SCAN": {"J_m2": 0.02, "percent_of_the_clean_work": 0.5}}, "agreement": "In r²SCAN it raises the work of this parting, which isn't the easiest. In PBEsol and RPBE the value is within 0.05 eV of zero. They span 0.11 eV, or 85% of the largest."}, "notes_on_the_results": {"doubts": ["In r²SCAN, on the faces, the cell without the guest is magnetic, which may be an artefact."]}}, "structure": {"about": "The lowest form at the boundary, relaxed in r²SCAN, in Å, from the guest outwards. The boundary is normal to z.", "cell": [[8.611, -6.444, 0.0], [6.889, 6.444, 0.0], [0.0, 0.0, 24.395]], "atoms": "Ti 0.00 0.00 0.00; Ru -0.31 -0.11 2.39; Ru 1.44 -1.95 1.01; Al 2.65 -0.15 -0.28; Al 0.82 1.69 -1.89; Al -1.11 -2.15 1.13; Ru 1.45 2.00 1.02; Al -1.13 2.13 1.40; Ru -1.74 1.55 -1.60; Al -2.83 -0.20 -0.27; Al -1.07 -0.74 -2.64; Al 0.54 -2.68 -1.12; Ru 1.50 -0.71 -2.48; Al 2.29 -0.08 2.47; Ru -2.01 -2.60 -1.05; Al -2.86 -0.07 2.50; Ru -0.28 3.81 -1.04; Ru 3.34 1.65 -1.74; Al 0.49 -2.47 3.29; Ru 3.20 -2.62 -1.05; Ru -0.18 1.12 -4.16; Ru -3.70 2.01 1.10; Al 0.65 1.72 3.96; Ru -3.70 -2.08 1.15; Ru -3.63 -0.71 -2.61; Ru -0.21 -3.03 -3.44; Al 0.64 4.42 1.12; Ru -0.22 -4.48 1.06; Ru -2.10 -2.46 3.30; Al 4.09 1.98 0.99; Al 2.27 3.91 -1.12; Al 4.10 -2.03 1.11; Ru -1.95 1.74 3.94; Al 4.11 -0.72 -2.60; Al 2.42 1.12 -4.14; Al -2.87 3.84 -1.11; Al -1.07 3.41 -3.45; Al -4.37 1.61 -1.76; Ru -1.98 4.45 1.11; Al -1.15 -0.58 4.84; Ru 1.44 -0.59 4.80; Al -2.73 1.13 -4.13; Al 2.36 -4.38 1.05; Ru 5.10 -0.14 -0.21; Ru 3.08 -2.48 3.26; Ru 1.54 3.45 -3.47; Al 2.36 -3.01 -3.45; Al 0.67 -1.17 -4.97; Ru -0.35 3.98 3.28; Al -0.96 -4.85 -1.80; Ru -5.33 -0.12 -0.20; Ru 3.24 1.74 3.88; Al -2.79 -3.01 -3.48; Ru 1.63 -4.85 -1.75; Ru 4.92 -0.06 2.41; Ru -1.92 -1.17 -5.01; Al 2.18 4.01 3.38; Ru -5.40 -0.06 2.41; Al -2.97 3.99 3.33; Ru -3.65 3.41 -3.44; Ru 3.24 -1.18 -4.99; Ru -3.72 -0.58 4.83; Al -4.50 1.73 3.97; Al -1.05 -4.72 3.96; Al 4.01 -0.60 4.81; Ru 1.53 -4.72 3.90; Ru -0.31 -2.89 5.62; Al -0.98 6.26 -0.32; Ru -0.26 1.26 6.37; Al 0.61 2.95 -5.85; Ru 4.99 1.12 -4.17; Al -1.02 0.67 -6.53; Al 2.26 -2.89 5.66; Ru 1.56 0.67 -6.54; Al 0.70 -5.31 -4.16; Al -6.23 -0.74 -2.61; Al -1.19 3.55 5.67; Ru -1.95 2.96 -5.82; Ru 1.41 3.53 5.66; Al -4.49 -1.16 -5.01; Ru -5.34 1.14 -4.15; Al 2.33 1.26 6.34; Al -1.11 -3.50 -5.85; Ru 1.49 -3.48 -5.83; Al -2.91 -2.90 5.68; Al -2.84 1.27 6.37; Ru 6.70 -0.73 -2.62; Ru -0.20 5.27 -5.00; Ru 3.21 2.96 -5.84; Al 0.57 -1.04 7.19; Ru -3.61 0.68 -6.55; Ru -2.01 -1.04 7.21; Ru -0.22 -1.65 -7.38; Ru -3.76 3.55 5.65; Al 4.14 0.66 -6.53; Al 5.83 -1.18 -5.00; Al 7.50 -0.08 2.50; Al 2.37 -1.65 -7.37; Ru 3.15 -1.04 7.20; Al -6.31 -0.59 4.84; Al -4.55 2.95 -5.85; Al -2.80 -1.65 -7.38; Ru 4.90 1.26 6.36; Ru 6.60 -0.58 4.81; Al 0.61 -5.17 6.35; Ru -5.44 1.26 6.37; Al -4.60 -1.04 7.21; Al 0.54 3.10 8.05; Ru -0.31 2.45 -8.30; Al -1.18 -3.35 8.03; Ru 1.41 -3.34 8.04; Ru -2.03 3.10 8.04; Al -1.08 4.79 -7.38; Al 0.80 0.20 -8.82; Al -1.12 0.81 8.76; Al 2.28 2.48 -8.25; Ru 1.46 0.82 8.76; Al -6.18 0.67 -6.52; Ru -0.29 5.41 7.21; Ru 4.94 -1.65 -7.39; Al -2.89 2.49 -8.25; Ru -1.81 0.20 -8.94; Al 0.56 -3.96 -8.25; Ru 3.13 3.09 8.04; Al 5.74 -1.04 7.20; Ru -5.39 -1.65 -7.39; Ru 6.72 0.68 -6.55; Ru -2.03 -3.99 -8.30; Ru 3.35 0.20 -8.94; Ru -3.71 0.82 8.77; Al 3.98 -3.35 8.04; Al 4.05 0.81 8.75; Ru -0.29 -1.50 9.58; Ru 3.14 -3.99 -8.30; Al -4.36 0.20 -8.83; Al 2.30 -1.48 9.59; Al -1.09 -2.20 -9.72; Al -2.87 -1.48 9.59; Ru 1.46 -2.16 -9.81; Al 0.63 4.24 -9.72; Al 5.97 0.20 -8.83; Ru -3.71 -2.16 -9.81; Al 4.07 -2.20 -9.72; Ru -0.36 2.64 10.46; Al -6.29 0.81 8.76; Ru 4.87 -1.49 9.58; Al -1.15 4.97 9.59; Ru -1.98 4.28 -9.81; Al 2.21 2.62 10.45; Ru 6.62 0.82 8.76; Ru -0.31 -0.11 -11.02; Al 0.66 0.37 11.09; Al 0.49 -3.82 10.44; Ru -5.46 -1.49 9.59; Al -2.96 2.63 10.44; Al 2.24 -0.15 -11.08; Ru -2.08 -3.81 10.46; Ru -6.98 0.20 -8.93; Ru -1.94 0.39 11.17; Al -2.93 -0.15 -11.08; Ru 1.45 2.24 -11.20; Ru 3.08 -3.80 10.46; Al -1.13 2.28 -11.32; Ru 3.22 0.39 11.17; Ru -0.27 -4.20 -11.20; Al -4.51 0.38 11.09; Ru -3.71 2.24 -11.20; Ru 4.85 -0.11 -11.02; Al -1.19 -2.01 11.91; Ru 1.36 -2.02 11.98; Al 4.03 2.28 -11.32; Al 2.31 -4.16 -11.32; Ru -5.48 -0.11 -11.02; Al 5.82 0.38 11.09; Al 3.97 -2.01 11.91; Al 0.53 4.44 11.91; Ru -3.81 -2.02 11.98; Ru -2.08 4.42 11.98; Ru -7.11 0.39 11.17; Al 7.40 -0.15 -11.08"}, "run_times": ["relaxations with the learned potential PET-MAD, which propose the guest's sites, 3 runs (128 to 180 atoms): 54 to 272 s each on 16 vCPUs (AMD EPYC, Intel Xeon).", "r²SCAN relaxation, 13 runs (128 to 180 atoms): 93 to 1,390 s each on 8 vCPUs (AMD EPYC, Intel Xeon).", "r²SCAN single point, with a search for lower electronic states, in the DFT code, 10 runs (128 to 180 atoms): 162 to 1,776 s each on 16 vCPUs (AMD EPYC, Intel Xeon).", "r²SCAN single point, with a search for lower electronic states, in the DFT code, 2 runs (128 to 180 atoms): 34 to 51 s each on one H200.", "PBEsol stresses of the perfect crystal, for its lattice, in the DFT code (2 atoms): 5 s on 16 vCPUs (AMD EPYC).", "PBEsol single point, with a search for lower electronic states, in the DFT code, 4 runs (128 to 180 atoms): 17 to 27 s each on one H200.", "RPBE stresses of the perfect crystal, for its lattice, in the DFT code (2 atoms): 5 s on 16 vCPUs (AMD EPYC).", "RPBE single point, with a search for lower electronic states, in the DFT code, 3 runs (128 to 180 atoms): 19 to 36 s each on one H200.", "RPBE single point, with a search for lower electronic states, in the DFT code, 3 runs (128 to 180 atoms): 21 to 51 s each on one H100.", "PBEsol single point, with a search for lower electronic states, in the DFT code (180 atoms): 615 s on 16 vCPUs (Intel Xeon).", "RPBE single point, with a search for lower electronic states, in the DFT code (180 atoms): 611 s on 16 vCPUs (AMD EPYC).", "r²SCAN relaxation, 7 runs (180 atoms): 804 to 4,113 s each on 16 vCPUs (AMD EPYC, Intel Xeon).", "r²SCAN relaxation, 2 runs (180 atoms): 28 to 46 s each on one H100.", "r²SCAN single point, with a search for lower electronic states, in the DFT code, 3 runs (180 atoms): 51 to 54 s each on one H100.", "PBEsol single point, with a search for lower electronic states, in the DFT code, 2 runs (180 atoms): 34 to 39 s each on one H100."]}